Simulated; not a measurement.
{"formula": "Fe2Al3Si", "space_group": "Fd-3m", "property": "surface energy and work function", "of": {"face": "(1 1 0)", "terminations": ["Fe2Al2Si, with Fe at 1.36 Å beneath it as cut", "Fe, with 2 Al at 0.17 Å beneath it as cut"]}, "method": {"name": "r²SCAN on a slab", "program": "dft", "known_error": "In our r²SCAN tests on four faces of Fe and Ni, work functions were 0.25 to 1.0 eV too low, and Fe's mean surface energy matched measurement; other magnets' are untested."}, "notes": ["The slab was started in the crystal's magnetic order, and no other was tried at the face.", "The surface stress is rough: in our test on one face of a metal, it went from 0.8 to 1.9 N/m with the mesh and the thickness.", "The moments are sizes, for each element's outermost atoms, however deep those lie. Each is within a sphere whose radius is about 0.4 of its atom's shortest bond, so a change in that bond at the face changes the value by that alone.", "The cut breaks 14.7 Fe–Al (2.47 to 2.62 Å), 9.8 Al–Al (2.78 Å), 9.8 Fe–Si (2.36 Å), 7.4 Al–Si (2.65 Å) and 7.4 Fe–Fe (2.72 Å) bonds per nm², besides 14.7 Al–Al (3.06 Å) contacts, for the two new faces together.", "The slab's two sides differ, so its energy and stress are their means, and any pair of numbers is in the order of the terminations.", "The slab is bare and stoichiometric. A learned potential (PET-OMat) chose its cut and starting positions, from which r²SCAN relaxed it, with its middle held. A reconstruction may have been missed, and no other thickness was tried.", "The remaining notes are on the crystal's structure and ground state.", "r²SCAN puts the magnetic metals Cr, Fe and Co too low in energy beside many of their compounds, so one that has been made can seem unstable, most of all where that element is among its competing phases.", "r²SCAN can give a metal moments that are too large, or that the real one lacks, and can choose the wrong order."], "structure": {"origin_choice": 2, "cell": {"a": 10.727}, "sites": [["Fe", "32e", 0.2148, 0.2148, 0.2148], ["Al", "48f", 0.4232, 0.125, 0.125], ["Si", "16c", 0, 0, 0]], "relaxed_in": "r²SCAN", "starting_structure": "a calculated one from the Materials Project", "slab": {"atoms": 72, "thickness_A": 11.4, "surface_cell": {"a": 7.58, "b": 10.73, "gamma": 90.0}}}, "values": {"mean_surface_energy_J_per_m2": 1.7, "work_function_eV": [4.65, 4.27], "mean_tensile_surface_stress_averaged_over_directions_N_per_m": 1.6, "outer_atoms_move_out_from_slab_middle_A": [{"Fe": 0.03, "Al": 0.01, "Si": 0.18}, {"Fe": -0.03}], "moment_within_spheres_of_topmost_atoms_μB": [{"Fe": 2.42}, {"Fe": 2.34}], "their_moment_within_spheres_in_the_crystal_μB": [{"Fe": 1.27}, {"Fe": 1.27}]}, "ground_state": {"method": "r²SCAN", "program": "dft", "energy_above_hull_meV_per_atom": 8, "magnetic_order": "antiferromagnetic"}, "notes_on_the_results": {"notes": ["Another cut of this face gives 1.74 J/m², as the mean of its two sides."]}, "run_times": {"this_property": ["The learned potential PET-OMat, first guess at the structure, which DFT may not use (24 atoms): 8 s on 4 vCPUs (AMD EPYC).", "The learned potential PET-OMat, screening and relaxations of candidate slabs, 4 runs: from 63 s (at most 96 atoms, 1 face) to 3.1 min (at most 96 atoms, 4 faces) on 16 vCPUs (AMD EPYC), summing to 6.8 min.", "r²SCAN relaxation in a fixed cell, 6 runs (spin-polarised, cell with vacuum): from 13 min (48 atoms, 25 k-points, 10 steps) to 2.0 h (96 atoms, 15 k-points, 10 steps) on 16 vCPUs, summing to 3.7 h.", "r²SCAN single point, 8 runs (spin-polarised): from 3.4 min (48 atoms, 64 k-points, cell with vacuum) to 34 min (72 atoms, 48 k-points, cell with vacuum) on 16 vCPUs, summing to 1.7 h.", "r²SCAN single point, 2 runs (spin-polarised): 18 min (96 atoms, 40 k-points, cell with vacuum) and 55 min (48 atoms, 440 k-points) on 32 vCPUs.", "Together these used 126 vCPU-hours.", "These runs were for 6 cuts of its faces together."]}}